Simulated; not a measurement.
{"formula": "Dy2HgO4", "space_group": "C2/m", "property": "band gap", "method": {"name": "HSE06, without phonons or spin–orbit coupling, but for the values that name the coupling", "program": "our DFT code", "known_error": "In our tests on six semiconductors with 4f electrons in the core, HSE06's gap was narrower than the measured one, mostly an edge of absorption, by 0.35 eV on average and by up to 0.6."}, "notes": ["HSE06's band edges were sought on its k-mesh, at points where the ground state's bands lie at or near their edges, and where its own levels pointed to a narrower gap. So a place that symmetry doesn't fix is usually taken from those bands, and is only rough.", "Real 4f levels can lie within the gap, and absorb light below it.", "Coordinates of k are in the reciprocal axes of the conventional cell.", "The remaining notes are on the crystal's structure and ground state.", "Dy is calculated as trivalent, with its 4f electrons held in the core, so their moment and levels are left out. Its PAW file is pslibrary's, regenerated with an added f projector that was set by agreement with VASP.", "The ground state's values with spin–orbit coupling are our DFT code's without it, plus the changes that VASP finds in r²SCAN, since our DFT code can't add it with our PAW files that hold 4f electrons in the core."], "caution": "Some of these results are doubtful; see the notes after them.", "structure": {"cell": {"a": 13.521, "b": 3.608, "c": 10.037, "beta": 122.45}, "sites": [["Dy", "4i", 0.1189, 0, 0.4614], ["Dy", "4i", 0.3401, 0, 0.1996], ["Hg", "4i", 0.3867, 0, 0.8387], ["O", "4i", 0.0822, 0, 0.6528], ["O", "4i", 0.2672, 0, 0.3871], ["O", "4i", 0.298, 0, 0.9456], ["O", "4i", 0.4651, 0, 0.7186]], "relaxed_in": "r²SCAN", "starting_structure": "a calculated one from the Open Quantum Materials Database"}, "values": {"band_gap_eV": 3.68, "gap_type": "indirect", "valence_top_at": "near k = (1, 0.33, 0)", "conduction_bottom_at": "Γ", "least_direct_gap_eV": 3.78, "least_direct_gap_at": "Γ", "band_gap_with_spin_orbit_eV": 3.68, "least_direct_gap_with_spin_orbit_eV": 3.78}, "ground_state": {"method": "r²SCAN", "program": "our DFT code", "energy_above_hull_meV_per_atom": 0, "band_gap_eV": 2.73, "band_gap_with_spin_orbit_eV": 2.72, "magnetic_order_without_4f_moments": "none"}, "notes_on_the_results": {"notes": ["Spin–orbit coupling doesn't change the gap in VASP's r²SCAN on this structure, and so is taken not to change HSE06's. That is only an estimate. The least direct gap with it is estimated in the same way. The coupling can't be added in our DFT code, since our PAW files with 4f electrons in the core are only scalar-relativistic."]}, "run_times": {"this_property": ["Our DFT code, HSE06 single point with band energies (14 atoms, 54 k-points, bands at 5 k-points): 2.6 min on 16 vCPUs (Intel Xeon)."]}}